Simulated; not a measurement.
{"formula": "Sc6HfIn", "space_group": "P4/mmm", "property": "relaxed structure and formation energy", "method": {"name": "r²SCAN", "program": "dft", "known_error": "On alloys and other crystals with few anions or none in our tests, it missed measured formation enthalpies by 0.05 eV per atom and volumes by 1.5% on average. Its competing phases and elements may have used any of our builds. Put on one zero, their energies agreed within 0.13 meV per atom in nine of ten, but about one magnetic run in fifty ended in another state."}, "notes": ["A learned potential took the relaxation's first steps, and DFT finished it. No distortion of lower symmetry was looked for, except any that an order of spins or orbitals brings, so the crystal may be unstable against one.", "The values with spin–orbit coupling rest on a further run, with no atom moved. All the others leave it out.", "The hull is built from a list of measured and predicted phases of these elements, in the same method. Most of those were relaxed by a learned potential and then loosely by DFT, which in a few left the potential's cell as it was.", "In our tests the cohesive energies of 22 transition metals missed by 0.4 eV per atom on average, and a compound carries its elements' errors in proportion.", "The states at the Fermi level are averaged over about 0.1 eV.", "A label such as Sc1 counts that element's sites, in the structure's order.", "The formation energy is relative to hcp Sc (ferromagnetic in r²SCAN, unlike the real metal; the moments lower that metal by about 40 meV per Sc atom), hcp Hf and tetragonal In.", "Our list of phases has no other structure of this formula, so none was compared."], "caution": "Some of these results are doubtful; see the notes after them.", "structure": {"cell": {"a": 4.537, "c": 9.165}, "sites": [["Sc", "1a", 0, 0, 0], ["Sc", "1b", 0, 0, 0.5], ["Sc", "4i", 0, 0.5, 0.2458], ["Hf", "1c", 0.5, 0.5, 0], ["In", "1d", 0.5, 0.5, 0.5]], "relaxed_in": "r²SCAN", "before_relaxation": {"source": "a calculated one from the Alexandria database", "space_group": "P4/mmm", "cell": {"a": 4.529, "c": 9.128}, "sites": [["Sc", "1a", 0, 0, 0], ["Sc", "1b", 0, 0, 0.5], ["Sc", "4i", 0, 0.5, 0.2457], ["Hf", "1c", 0.5, 0.5, 0], ["In", "1d", 0.5, 0.5, 0.5]]}}, "values": {"formation_energy_eV_per_atom": -0.122, "energy_above_hull_meV_per_atom": 69, "cohesive_energy_eV_per_atom": 4.24, "band_gap_eV": 0.0, "states_at_fermi_level_per_eV_per_atom": 0.91, "unenhanced_sommerfeld_coefficient_mJ_per_K2_per_mol_of_atoms": 2.14, "density_g_per_cm3": 4.96, "volume_Å3_per_atom": 23.58, "magnetic_order": "none", "kind_of_order_is_decided_in_this_method": false, "list_of_orders": [{"order": "parallel spins (0.2 μB on only 2/3 of the Sc)", "energy_meV_per_magnetic_atom": -0.1}, {"order": "parallel spins (0.2 μB on Sc)", "energy_meV_per_magnetic_atom": 0}, {"order": "no moments", "energy_meV_per_magnetic_atom": 1.4}], "formation_energy_with_spin_orbit_eV_per_atom": -0.125, "band_gap_with_spin_orbit_eV": 0.0, "states_at_fermi_level_with_spin_orbit_per_eV_per_atom": 0.92, "dimensions_of_bonding": 3, "is_polar": false, "nearest_neighbours_Å": {"Sc–Hf": 3.2, "Sc–Sc": 3.2, "Sc–In": 3.21}, "neighbours": {"Sc1": "8 Sc at 3.20 Å and 4 Hf at 3.21 Å [cuboctahedron]", "Sc2": "4 In at 3.21 Å and 8 Sc at 3.25 Å [cuboctahedron]", "Sc3": "8 Sc (2 at 3.20, 4 at 3.21 and 2 at 3.25 Å), 2 Hf at 3.20 Å and 2 In at 3.25 Å [cuboctahedron]", "Hf": "12 Sc (8 at 3.20 and 4 at 3.21 Å) [cuboctahedron]", "In": "12 Sc (4 at 3.21 and 8 at 3.25 Å) [cuboctahedron]"}, "lowest_mixture_of_other_formulas": [{"formula": "Sc3In", "space_group": "P6_3/mmc", "share_of_atoms": 0.5, "formation_energy_eV_per_atom": -0.382, "structure_is_from": "the Materials Project"}, {"formula": "Sc", "share_of_atoms": 0.35}, {"formula": "ScHf5", "space_group": "P-62m", "share_of_atoms": 0.15, "formation_energy_eV_per_atom": -0.006, "structure_is_from": "the Materials Project"}], "energy_above_that_mixture_meV_per_atom": 69}, "notes_on_the_results": {"notes": ["The magnetic order is undecided, since the lowest states are too close to rank with confidence. One of them has a net moment of 1.3 μB per formula unit, and the values are for another.", "This is the lowest state found from 20 collinear starts. The list's distances and energies, per magnetic atom, are from rougher runs with fewer k-points, on the structure relaxed from parallel spins. With the two compared states relaxed and with the full k-points, this state lies 0.8 meV per magnetic atom below the state that is the list's zero. The atoms that count as magnetic here are half of the Sc."]}, "run_times": {"relaxation_and_ground_state": ["The learned potential PET-MAD, first guess at the structure, which DFT may not use (8 atoms): 12 s on 4 vCPUs (AMD EPYC).", "r²SCAN single point, 33 runs (8 atoms): from 9 s (192 k-points, light settings) to 2.6 min (486 k-points, spin-polarised) on 4 vCPUs (AMD EPYC), summing to 26 min.", "r²SCAN single point, 5 runs (16 atoms, spin-polarised, light settings): from 19 s (96 k-points) to 52 s (100 k-points) on 16 vCPUs (AMD EPYC), summing to 2.6 min.", "r²SCAN relaxation (8 atoms, 196 k-points, spin-polarised, 6 steps): 29 s on 16 vCPUs (AMD EPYC).", "r²SCAN relaxation (8 atoms, 192 k-points, 4 steps): 15 s on 4 vCPUs (AMD EPYC).", "r²SCAN single point, 7 runs (16 atoms, spin-polarised, light settings): from 76 s to 3.9 min (both of those: 96 k-points) on 16 vCPUs (AMD EPYC), summing to 21 min.", "r²SCAN single point with band energies (8 atoms, 216 k-points, bands at 121 k-points): 23 s on 4 vCPUs (AMD EPYC).", "r²SCAN single point with density of states (8 atoms, 128 k-points, 1,024-point k-mesh for the density of states): 18 s on 4 vCPUs (AMD EPYC).", "r²SCAN+SOC single point with density of states (8 atoms, 128 k-points, 1,024-point k-mesh for the density of states): 22 s on 16 vCPUs (AMD EPYC).", "Together these used 8.4 vCPU-hours."]}}